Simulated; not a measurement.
{"formula": "Ag2Au5", "space_group": "C2/c", "property": "Bader charges", "method": {"name": "r²SCAN, with Bader's analysis of the density", "program": "our DFT code", "known_error": "In our tests on over 100 crystals, our DFT code's and VASP's mean charges of an element differed by 0.01 e in the median, and by about 0.3 e at most, in perchlorates, where our DFT code's match a calculation with all the electrons."}, "notes": ["Sites are numbered by element in the order of the structure's list, and are given only where an element's atoms differ by 0.05 e or more.", "A Bader charge is not an oxidation state: in a salt it's usually smaller, and in an alloy it also counts how the atoms share the space.", "Our own script averages the atoms' charges, and gives any maximum of the density on a bond between two like atoms of a non-metal or metalloid to those atoms.", "Electrons between the atoms, as in an electride, count as an atom's unless the density has a maximum there.", "The values leave out spin–orbit coupling."], "structure": {"cell": {"a": 12.933, "b": 5.006, "c": 7.569, "beta": 92.33}, "sites": [["Ag", "8f", 0.0713, 0.1671, 0.1061], ["Au", "4e", 0, 0.6666, 0.25], ["Au", "8f", 0.1422, 0.3334, 0.4634], ["Au", "8f", 0.2133, 0.1668, 0.82]], "relaxed_in": "r²SCAN", "starting_structure": "a calculated one from the Alexandria database"}, "values": {"mean_charges_e": {"Ag": 0.27, "Au": -0.11}, "charges_of_unlike_sites_e": {"Au1": -0.15, "Au2": -0.11, "Au3": -0.08}, "mean_basin_volumes_Å3": {"Ag": 15.5, "Au": 18.3}}, "ground_state": {"method": "r²SCAN", "program": "our DFT code", "energy_above_hull_meV_per_atom": 13, "magnetic_order": "none"}, "run_times": {"this_property": ["Our DFT code, r²SCAN single point with Bader charges (14 atoms, 384 k-points): 45 s on 16 vCPUs (Intel Xeon)."]}}